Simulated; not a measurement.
{"series": "The size of a vacancy of Si in metals", "what_changes": "the host", "about": "These values are gathered from the members' own records, and the series may have further members that aren't given here. A pair of members is compared in the methods that have both. The methods disagree on it if two put it in opposite orders, each by more than any stated margin, and it's otherwise too close to tell if one is within that margin. Signs are counted likewise. A percentage is null where the mean size is within the margin. Agreement between methods doesn't show that they're right.", "quantities": [{"quantity": "the relaxation volume, in Å³", "methods_and_checks": ["Plane-wave PAW DFT, from supercells' stresses, with each method on its own lattice. On about 4×4×4 k-points the main method (PBEsol, or RPBE in Fe, Co and Ni) missed 63 measured volumes of solutes and vacancies in elemental metals by just over 25% of their mean size on average, with every clear sign right, which narrowly fails a mark that was set beforehand. It was worst in iron and for both vacancies that were checked, whose contractions came out about twice the measured ones. No compound was checked. The series' departures from straight lines depend on the k-mesh, and are unsure."], "members": [{"member": "B20 CoSi", "PBEsol": -2.4, "r²SCAN": 0.2, "RPBE": -2.0}, {"member": "C11b MoSi2", "PBEsol": -3.3, "r²SCAN": -3.2, "RPBE": -3.2}, {"member": "C54 TiSi2", "PBEsol": -1.1, "r²SCAN": -0.4, "RPBE": -0.7}, {"member": "fluorite-type CoSi2", "PBEsol": -5.1, "r²SCAN": -4.8, "RPBE": -4.8}, {"member": "fluorite-type NiSi2", "PBEsol": -8.4, "r²SCAN": -8.7, "RPBE": -8.2}, {"member": "orthorhombic NiSi", "PBEsol": -4.4, "r²SCAN": -4.2, "RPBE": -4.2}], "agreement": {"margin": 0.7, "all methods": {"on_each_member's_sign": {"agree": 4, "disagree": 0, "too_close_to_tell": 2}, "on_each_pair's_order": {"agree": 13, "disagree": 0, "too_close_to_tell": 2}}, "r²SCAN against PBEsol": {"on_each_member's_sign": {"agree": 4, "disagree": 0, "too_close_to_tell": 2}, "on_each_pair's_order": {"agree": 13, "disagree": 0, "too_close_to_tell": 2}, "mean_difference": 0.6, "mean_absolute_difference_as_percent_of_the_mean_size": 17.0, "mean_absolute_difference_in_changes_between_members_as_percent_of_their_mean_size": 35.9}, "RPBE against PBEsol": {"on_each_member's_sign": {"agree": 5, "disagree": 0, "too_close_to_tell": 1}, "on_each_pair's_order": {"agree": 14, "disagree": 0, "too_close_to_tell": 1}, "mean_difference": 0.267, "mean_absolute_difference_as_percent_of_the_mean_size": 6.5, "mean_absolute_difference_in_changes_between_members_as_percent_of_their_mean_size": 4.8}}}]}